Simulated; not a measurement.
{"material": "amorphous SiO₂/largely crystalline HfO₂ with an oxide layer of 75% Ge and 25% Y", "family": "dipole layers between amorphous silica and largely crystalline hafnia", "design": {"dopant": "Ge", "codopant": "Y", "share": 25}, "added_cations_1e14_per_cm2": {"Ge": 5.44, "Y": 1.81}, "method": "Learned potentials made this structure. NEP89 quenched the two films, and PET-MAD relaxed them, and then, with every mass set to 25 u, melted the middle of the stack at 5000 K, held it at 3200 K for 4.5 ps, cooled it to 1400 K in 9 ps and then to 100 K, and relaxed it. r²SCAN at 500 eV (PAW, Γ point, dipole correction) then relaxed it for up to 12 steps, towards 0.12 eV/Å. Atoms tagged 0 stayed where the potentials put them, and those tagged 2 moved as one body. The undoped stacks' and crystalline oxides' values were calculated beforehand in the DFT code, with the same PAW files. A threshold shift is the vacuum step of a blank, which is the same stack with a layer of HfO₂, less this stack's.", "check_against_measurements": "This method missed its check: for six elements, differences between mean shifts were 0.32 V off, where 0.25 was allowed and predicting no change gives 0.44. That supports a large change's direction, and not its size. The other quantities are unchecked. No measured shift was compared for Ge. Measured with Y alone, in other stacks: −0.14 V for 0.1 nm of its oxide, and −0.22 V for 0.7 nm (Zheng et al., IEEE Transactions on Electron Devices, 2022).", "limits": "There is no silicon channel, gate metal or fixed charge, and the layer was put at the interface by hand. The potentials have no explicit long-range electrostatics. PET-MAD's energies favour large dipoles more than r²SCAN's do, so it probably exaggerates differences between layers. The slab's free faces can set its gap. The melt's height is fixed by an assumed volume for each oxide, which the added thickness mostly repeats.", "note": "This is one small glass. Its step scatters from glass to glass by 0.6 to 1.2 V, depending on the layer, so only the mean of many is a prediction. A state's shares are as the DFT code divides it among the atoms, and another division would give other shares.", "zero_of_the_shifts": "The blank only adds HfO₂ to HfO₂, which should shift nothing, yet its vacuum step lies 0.26 ± 0.05 V from that of the stack with no layer, for an unknown cause. So the zero of these shifts is unsure by about that much, and those from the blank were mostly more negative than the measured ones. This layer's mean shift is negative from the blank and positive from the stack with no layer, so the calculation doesn't show which way it moves a threshold.", "threshold_shift_of_all_cells_V": {"mean": -0.084, "standard_error": 0.071, "cells": 126, "mean_from_the_stack_with_no_layer": 0.177}, "r2SCAN": {"vacuum_step_hafnia_less_silica_eV": -0.678, "slab_gap_eV": 4.135, "highest_filled_state_shares": {"O": 0.95, "Si": 0.0, "Hf": 0.05, "Ge": 0.0, "Y": 0.0}, "lowest_empty_state_shares": {"O": 0.6, "Si": 0.22, "Hf": 0.05, "Ge": 0.11, "Y": 0.02}, "threshold_shift_V": -0.612, "largest_force_left_eV_per_angstrom": 0.096, "dopants": {"Ge": {"effective_coordination_number": 4.59, "oxygen_bond_angstrom": 1.794, "share_of_its_oxygens_on_Si": 0.14, "share_of_its_oxygens_on_Hf": 0.64}, "Y": {"effective_coordination_number": 3.87, "oxygen_bond_angstrom": 2.202, "share_of_its_oxygens_on_Si": 0.56, "share_of_its_oxygens_on_Hf": 0.22}}, "Si_O_Si_bridges": 45, "oxygens_on_one_Si": 6, "O_O_bonds": 0}, "structure_from_the_learned_potentials": {"cell_angstrom": [10.5, 10.5, 29.0], "elements": "O Si O Si O O O Si Si Si Si O O O O O O O Si O O O O O O O O Si Si O O O Si Si Si Si O O O O O Si O Si Si O O Si O O O Si Si Si O O Si O O O O O O O O O O Si Si O O Si O O O Hf Hf O O O O Hf Hf O O Hf O O O Hf Hf O Hf O O O O O O Hf Hf Hf O Hf Hf O O O O O O O O O Hf Hf Hf O O O O Hf Hf O O O Hf O O Hf O Hf Hf O Hf O O O O Hf O O O O O O O O O O Ge O O Ge Y Ge O O O O Ge O Ge Y Ge O O", "tags": "00011100100010000111001100100010110000110000111000011111110011111011111012211122112222122111112111222211121111111112222122222211112121212212222211111111111111111111111", "positions_angstrom": [[5.39, 8.342, 5.728], [2.246, 3.444, 5.812], [2.34, 6.485, 7.796], [2.128, 8.975, 11.393], [7.929, 2.682, 10.392], [5.464, 0.455, 11.671], [1.194, 2.421, 5.094], [0.856, 8.887, 6.31], [8.389, 3.972, 9.684], [4.861, 2.137, 6.426], [2.404, 6.354, 6.167], [0.125, 1.775, 7.419], [9.547, 9.178, 10.384], [1.341, 10.381, 5.873], [5.27, 7.155, 8.043], [6.27, 3.005, 6.438], [5.158, 4.375, 8.286], [3.251, 3.72, 9.821], [1.186, 1.533, 11.285], [6.437, 7.192, 16.322], [3.773, 2.955, 5.519], [7.704, 4.504, 8.322], [9.828, 8.826, 15.748], [4.262, 4.279, 12.16], [3.962, 6.274, 5.798], [1.108, 8.76, 7.908], [2.412, 8.189, 9.983], [6.443, 4.4, 7.291], [5.823, 9.786, 6.341], [7.312, 9.922, 5.752], [7.477, 0.332, 10.274], [1.628, 7.661, 5.572], [8.156, 5.886, 12.818], [5.814, 4.171, 12.724], [0.986, 2.712, 8.399], [5.941, 8.342, 8.899], [6.418, 5.698, 6.299], [5.719, 9.681, 7.97], [1.546, 10.474, 11.344], [0.884, 8.13, 12.05], [4.353, 1.982, 7.977], [0.433, 1.247, 5.916], [5.031, 0.62, 5.868], [8.786, 10.09, 6.305], [9.792, 8.434, 11.829], [5.256, 8.578, 10.323], [3.534, 9.084, 12.163], [1.553, 7.498, 8.809], [9.752, 8.802, 6.042], [9.444, 0.815, 5.453], [1.853, 4.984, 5.476], [2.888, 3.836, 11.393], [0.328, 5.111, 10.194], [5.11, 9.353, 11.761], [10.293, 1.967, 11.937], [2.371, 2.441, 12.006], [6.538, 1.559, 11.004], [5.505, 2.483, 10.165], [0.121, 3.906, 9.046], [8.699, 10.322, 7.921], [7.542, 8.309, 9.116], [9.233, 4.98, 10.608], [7.504, 4.452, 16.249], [0.424, 6.552, 9.495], [1.362, 1.822, 9.672], [2.088, 3.343, 7.41], [1.525, 4.818, 11.249], [8.33, 9.73, 9.426], [4.543, 3.121, 9.089], [6.58, 2.661, 12.513], [5.674, 4.652, 14.305], [5.295, 6.881, 6.441], [6.066, 7.54, 20.166], [7.764, 0.514, 23.902], [7.436, 9.264, 22.088], [4.547, 5.823, 19.82], [7.329, 0.53, 18.661], [0.692, 7.269, 17.718], [10.205, 0.519, 23.851], [4.907, 9.271, 21.892], [1.228, 9.409, 18.837], [1.034, 1.939, 16.148], [1.074, 4.014, 22.377], [2.513, 4.013, 23.904], [4.954, 7.519, 23.85], [8.91, 5.765, 23.477], [0.817, 3.968, 20.182], [7.764, 4.014, 23.906], [2.187, 2.264, 22.09], [9.87, 2.313, 19.756], [9.898, 5.729, 19.642], [6.043, 0.497, 20.245], [9.573, 4.857, 16.281], [8.538, 5.882, 17.992], [2.514, 0.514, 23.903], [8.054, 0.346, 14.832], [3.495, 8.569, 17.924], [3.508, 0.273, 19.772], [7.436, 2.266, 22.09], [3.658, 5.764, 23.478], [3.659, 9.263, 23.477], [6.324, 4.016, 22.379], [2.846, 2.2, 18.677], [2.073, 4.071, 18.428], [9.873, 9.204, 19.759], [2.186, 9.264, 22.089], [8.696, 4.108, 19.965], [3.462, 7.64, 20.157], [8.766, 7.469, 19.915], [6.052, 3.933, 20.266], [6.816, 5.281, 12.017], [3.605, 4.066, 19.91], [0.466, 1.655, 18.048], [8.512, 9.311, 18.213], [7.162, 3.977, 18.561], [1.073, 0.515, 22.378], [8.91, 2.265, 23.479], [10.205, 4.02, 23.848], [10.159, 2.272, 21.893], [0.826, 7.331, 20.194], [7.765, 7.514, 23.903], [1.074, 7.515, 22.375], [8.909, 9.264, 23.478], [2.514, 7.513, 23.902], [10.158, 9.274, 21.892], [10.158, 5.773, 21.892], [7.23, 7.518, 18.425], [0.856, 0.807, 20.299], [8.394, 2.278, 18.257], [4.741, 9.206, 19.739], [2.186, 5.763, 22.089], [4.58, 2.242, 19.804], [6.324, 7.515, 22.378], [5.948, 5.7, 18.392], [6.323, 0.514, 22.377], [2.102, 3.51, 16.466], [7.437, 5.764, 22.091], [10.205, 7.52, 23.848], [6.072, 9.348, 18.214], [3.659, 2.264, 23.479], [4.909, 2.27, 21.895], [4.954, 4.019, 23.85], [4.955, 0.516, 23.85], [4.908, 5.773, 21.894], [2.333, 0.346, 16.878], [8.911, 4.603, 13.451], [2.844, 5.962, 18.485], [8.971, 7.044, 12.022], [9.289, 9.449, 12.977], [5.904, 2.248, 18.289], [9.611, 10.089, 14.57], [9.928, 3.051, 15.536], [8.809, 0.504, 20.062], [2.107, 7.654, 18.858], [8.967, 2.46, 13.528], [3.255, 9.397, 16.359], [0.135, 4.611, 17.95], [4.688, 9.739, 15.529], [0.063, 6.218, 15.29], [2.147, 8.355, 15.445], [6.652, 5.716, 15.354], [6.016, 8.69, 12.887], [0.64, 7.683, 16.016], [6.561, 9.018, 14.838], [1.951, 0.609, 18.83], [0.347, 0.809, 14.554], [7.587, 6.678, 14.169]]}, "structure_after_r2SCAN": {"cell_angstrom": [10.5, 10.5, 29.0], "elements": "O Si O Si O O O Si Si Si Si O O O O O O O Si O O O O O O O O Si Si O O O Si Si Si Si O O O O O Si O Si Si O O Si O O O Si Si Si O O Si O O O O O O O O O O Si Si O O Si O O O Hf Hf O O O O Hf Hf O O Hf O O O Hf Hf O Hf O O O O O O Hf Hf Hf O Hf Hf O O O O O O O O O Hf Hf Hf O O O O Hf Hf O O O Hf O O Hf O Hf Hf O Hf O O O O Hf O O O O O O O O O O Ge O O Ge Y Ge O O O O Ge O Ge Y Ge O O", "tags": "00011100100010000111001100100010110000110000111000011111110011111011111012211122112222122111112111222211121111111112222122222211112121212212222211111111111111111111111", "positions_angstrom": [[5.39, 8.342, 5.728], [2.246, 3.444, 5.812], [2.34, 6.485, 7.796], [2.156, 8.955, 11.407], [7.92, 2.63, 10.335], [5.444, 0.418, 11.637], [1.194, 2.421, 5.094], [0.856, 8.887, 6.31], [8.379, 3.937, 9.671], [4.861, 2.137, 6.426], [2.404, 6.354, 6.167], [0.125, 1.775, 7.419], [9.591, 9.166, 10.306], [1.341, 10.381, 5.873], [5.27, 7.155, 8.043], [6.27, 3.005, 6.438], [5.158, 4.375, 8.286], [3.229, 3.726, 9.793], [1.22, 1.503, 11.228], [6.544, 7.101, 16.049], [3.773, 2.955, 5.519], [7.704, 4.504, 8.322], [10.074, 8.618, 15.38], [4.284, 4.246, 12.092], [3.962, 6.274, 5.798], [1.108, 8.76, 7.908], [2.404, 8.156, 9.999], [6.443, 4.4, 7.291], [5.823, 9.786, 6.341], [7.312, 9.922, 5.752], [7.471, 0.294, 10.27], [1.628, 7.661, 5.572], [8.252, 5.774, 12.634], [5.84, 4.106, 12.624], [0.986, 2.712, 8.399], [5.941, 8.342, 8.899], [6.418, 5.698, 6.299], [5.719, 9.681, 7.97], [1.637, 10.466, 11.296], [0.869, 8.177, 12.07], [4.353, 1.982, 7.977], [0.433, 1.247, 5.916], [5.031, 0.62, 5.868], [8.786, 10.09, 6.305], [9.781, 8.402, 11.744], [5.191, 8.574, 10.274], [3.561, 9.023, 12.18], [1.553, 7.498, 8.809], [9.752, 8.802, 6.042], [9.444, 0.815, 5.453], [1.853, 4.984, 5.476], [2.883, 3.838, 11.369], [0.326, 5.109, 10.186], [5.121, 9.312, 11.731], [10.282, 1.898, 11.783], [2.357, 2.444, 11.982], [6.517, 1.521, 10.974], [5.479, 2.47, 10.162], [0.121, 3.906, 9.046], [8.699, 10.322, 7.921], [7.538, 8.3, 9.119], [9.235, 4.924, 10.609], [7.715, 4.267, 15.885], [0.411, 6.545, 9.478], [1.42, 1.803, 9.628], [2.088, 3.343, 7.41], [1.526, 4.829, 11.238], [8.335, 9.719, 9.411], [4.532, 3.122, 9.083], [6.592, 2.588, 12.456], [5.699, 4.611, 14.178], [5.295, 6.881, 6.441], [6.325, 7.371, 19.682], [8.015, 0.324, 23.407], [7.687, 9.074, 21.594], [4.815, 5.645, 19.331], [7.608, 0.344, 18.169], [1.035, 7.108, 17.197], [10.456, 0.329, 23.356], [5.158, 9.08, 21.397], [1.501, 9.232, 18.37], [1.314, 1.818, 15.697], [1.324, 3.824, 21.882], [2.764, 3.822, 23.409], [5.205, 7.328, 23.356], [9.16, 5.574, 22.982], [1.061, 3.792, 19.668], [8.015, 3.824, 23.411], [2.437, 2.074, 21.595], [10.123, 2.145, 19.269], [10.175, 5.573, 19.113], [6.307, 0.311, 19.751], [9.808, 4.807, 15.768], [8.892, 5.889, 17.396], [2.765, 0.323, 23.408], [8.282, 0.312, 14.825], [3.768, 8.405, 17.431], [3.769, 0.09, 19.285], [7.687, 2.075, 21.595], [3.909, 5.573, 22.984], [3.91, 9.072, 22.982], [6.574, 3.825, 21.884], [3.092, 2.032, 18.231], [2.342, 3.911, 17.936], [10.154, 9.036, 19.283], [2.437, 9.074, 21.594], [8.953, 3.974, 19.405], [3.734, 7.47, 19.675], [9.049, 7.299, 19.475], [6.307, 3.695, 19.788], [6.882, 5.163, 11.879], [3.877, 3.895, 19.415], [0.723, 1.533, 17.574], [8.796, 9.128, 17.744], [7.388, 3.722, 18.07], [1.323, 0.324, 21.883], [9.161, 2.074, 22.984], [10.456, 3.829, 23.353], [10.41, 2.081, 21.398], [1.105, 7.137, 19.69], [8.015, 7.324, 23.408], [1.324, 7.324, 21.88], [9.16, 9.074, 22.983], [2.764, 7.322, 23.407], [10.408, 9.083, 21.397], [10.408, 5.583, 21.397], [7.529, 7.376, 17.995], [1.104, 0.624, 19.805], [8.658, 2.077, 17.782], [5.008, 9.035, 19.24], [2.437, 5.572, 21.594], [4.834, 2.054, 19.322], [6.574, 7.324, 21.883], [6.256, 5.482, 17.947], [6.574, 0.323, 21.882], [2.441, 3.34, 15.987], [7.687, 5.573, 21.596], [10.456, 7.329, 23.353], [6.349, 9.19, 17.712], [3.91, 2.073, 22.984], [5.159, 2.08, 21.4], [5.205, 3.828, 23.355], [5.205, 0.325, 23.355], [5.158, 5.582, 21.399], [2.57, 0.202, 16.433], [9.021, 4.518, 13.319], [3.142, 5.791, 17.993], [9.031, 6.974, 11.859], [9.13, 9.373, 12.866], [6.146, 2.047, 17.79], [9.776, 9.996, 14.387], [10.188, 2.934, 15.174], [9.072, 0.322, 19.578], [2.394, 7.485, 18.366], [8.995, 2.338, 13.407], [3.503, 9.276, 15.897], [0.426, 4.497, 17.404], [4.934, 9.709, 15.114], [0.398, 6.083, 14.742], [2.426, 8.254, 14.931], [6.775, 5.595, 15.172], [6.141, 8.602, 12.711], [0.952, 7.528, 15.51], [6.821, 8.912, 14.624], [2.21, 0.439, 18.352], [0.566, 0.621, 14.185], [7.725, 6.558, 13.99]]}, "run_times": ["melt and quench of 2 cells with the learned potential PET-MAD, 64 runs (167 atoms): 2,322 to 6,673 s each on 4 vCPUs (AMD EPYC, Intel Xeon).", "r²SCAN relaxation, 127 runs (167 atoms): 107 to 737 s each on 16 vCPUs (AMD EPYC, Intel Xeon).", "HSE06 single point, 4 runs (167 atoms): 471 to 529 s each on 16 vCPUs (AMD EPYC)."]}